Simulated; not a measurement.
{"formula": "LaFeRu", "space_group": "Imma", "property": "magnetocrystalline anisotropy and orbital moments", "method": {"name": "r²SCAN with spin–orbit coupling, in the projected form, by second variation, summed by tetrahedra, without the spins' canting", "program": "dft", "known_error": "On 20 ferromagnetic metals in our tests, given their measured structures and orders, it had the measured easy direction for 16 and the anisotropy constant within a factor of two for 10, but another order can reverse its sign. r²SCAN has no unique form for spins that can tilt. On 60 random magnets with small cells, in the DFT code but with smearing, older PAW data and coarser k-meshes, the spin–orbit part in its multicollinear form, which we trust less, differed from the projected form's by a median of 21%, and had the other sign for 6."}, "notes": ["The anisotropy is for 0 K, and includes the dipolar energy. We haven't tested the orbital moments against measurements.", "The remaining notes are on the crystal's structure and ground state.", "r²SCAN puts the magnetic metals Cr, Fe and Co too low in energy beside many of their compounds, so one that has been made can seem unstable, most of all where that element is among its competing phases.", "r²SCAN can give a metal moments that are too large, or that the real one lacks, and can choose the wrong order."], "caution": "Some of these results are doubtful; see the notes after them.", "values": {"anisotropy_constant_MJ_per_m3": 0.027, "anisotropy_energy_meV_per_magnetic_atom": 0.0094, "hard_axis": "[0 0.94 1]", "direction_is_clear_of_the_k_point_error": false, "orbital_moments_μB": {"spins along a": {"La": -0.003, "Fe": 0.054, "Ru": 0.006}, "spins along [0 1 −0.56]": {"La": -0.002, "Fe": 0.063, "Ru": 0.022}}}, "structure": {"cell": {"a": 5.151, "b": 5.756, "c": 7.477}, "sites": [["La", "4e", 0, 0.25, 0.6274], ["Fe", "4c", 0.25, 0.25, 0.25], ["Ru", "4a", 0, 0, 0]], "relaxed_in": "r²SCAN", "starting_structure": "a calculated one from the Alexandria database"}, "ground_state": {"method": "r²SCAN", "program": "dft", "energy_above_hull_meV_per_atom": 108, "magnetic_order": "antiferromagnetic", "kind_of_order_is_decided_in_this_method": false}, "notes_on_the_results": {"notes": ["In the calculated order, spins are parallel out to 2.58 Å, and opposed in half of the Fe–Fe pairs at 4.72 Å and in none at 5.15 Å. The real crystal's pattern can be another.", "Spin–orbit coupling is added to the collinear state by second variation. In r²SCAN the spin moments within atomic spheres are La ±0.08; Fe ±2.94; Ru ±0.46 and 0.00 μB. The magnetic atoms are taken to be those of Fe.", "The easiest direction comes out as a. Spins along [0 1 −0.56] cost 0.0094 meV per magnetic atom more, and along [0 0.94 1], the hardest, 0.3441. The barrier between the first two is K = 0.027 MJ/m³, to within about 0.059 from the k-points and how they are summed. K is too near its error, so which direction is easier isn't settled. The order has less symmetry than the crystal, and this is for the domain whose spins are reversed by the shortest step along [1 1 −1] and kept by that along [111].", "In meV per magnetic atom, the energy along [0 1 −0.56] less that along a is made of −0.072 from spin–orbit coupling in second variation with smearing, −0.041 from removing the smearing and +0.123 from the dipolar fields between the atoms (without a sample's shape). Half the change in each element's spin–orbit energy is La −0.128, Fe −0.147, Ru +0.200. That splits what two elements cause together equally between them, and would add up to the first part if second order were exact. The shares leave out what removing the smearing adds, so they are at best a rough guide to which element causes the anisotropy.", "Orbital moments are means over a site's atoms, projected on orthogonalised (Löwdin) atomic orbitals, in second variation, and positive where parallel to the atom's spin.", "The elements' parts nearly cancel, so second variation may be far off a self-consistent result.", "The dipolar part is summed over the spin density of the run without spin–orbit coupling. It leaves out each atom's field on itself, taking an atom to be all the points that lie nearest to it. With touching spheres as the atoms, it would be +0.122 meV per magnetic atom, in place of +0.123.", "In its projected form, r²SCAN sees the spin density only along the direction that is being tested, so a tilt of the spins away from that direction has no exchange field. Symmetry lets the spins cant when they lie along some of these directions. The projected form leaves out the energy of that canting, which can exceed the whole anisotropy, and reverse its sign.", "The finest k-mesh has 1,568 points. The directions' energies are summed on it by tetrahedra, which have no smearing but converge more slowly with the k-mesh. The density, the spin and orbital moments and the elements' shares have a Gaussian smearing of 0.1 eV. The PAW data and the cutoff, of 561 eV, are the defaults of the DFT code.", "The remaining notes are on the crystal's structure and ground state.", "The magnetic order is undecided, since the lowest states are too close to rank with confidence.", "In its magnetic order, a distortion shifts atoms by up to 0.01 Å, which is averaged out in the structure that is given."]}, "run_times": {"this_property": ["r²SCAN single point (12 atoms, 196 k-points, spin-polarised): 35 s on 8 vCPUs (Intel Xeon).", "NumPy and SciPy, dipolar sum over the spin density: 5 s on 8 vCPUs (Intel Xeon).", "r²SCAN single point with force-theorem magnetic anisotropy, continued from the converged state (12 atoms, 196 k-points, 1,568-point k-mesh for the non-self-consistent bands, spin-polarised): 7.8 min on 8 vCPUs (Intel Xeon).", "Together these used 67 vCPU-minutes."]}}